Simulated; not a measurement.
{"formula": "Ag3InF8", "space_group": "P1", "property": "orbital make-up of the electronic states", "method": {"name": "r²SCAN, with Löwdin's projections of the states", "program": "our DFT code", "known_error": "In our tests on 61 crystals, our DFT code and VASP agreed within 0.05 eV on a centre and 1 point on a share nine times in ten, but another choice of orbitals often changes a share by 10 to 60% of itself, and typically moves a centre by 0.1 eV, or by 0.3 for an early metal's d and 0.7 for a metal's p."}, "notes": ["Our DFT code projects the states on free atoms' orbitals, made orthogonal by Löwdin's method, and our own script averages over energy, so counts and shares are approximate.", "A shell's centre is the mean energy of the middle 80% of its filled states, over all its element's atoms, and its marks are the means around their 10% and 90% points. Its count includes its share of the bonds, so a formally empty shell has one too.", "What a shell has below the lowest energy that is counted, as in the 2s bands of N, O and F, is left out, so its count can be short.", "Energies are from the valence-band top, and states are counted down to −12 eV, or −17 for In 5s. A shell may have gaps between its marks, so its centre is a mean and needn't be a level. Weight in a distant band can pull a mark far out, and the centre too.", "The shares of the highest filled and the lowest empty state are means over any states that are degenerate with them. Those within 0.3 eV can differ, since a flatter band nearby can outweigh that state.", "The rest of the states lies in shells that aren't named, such as most elements' outer s, or in no orbital, as between the atoms. Most metals' empty p shells aren't projected on, so their neighbours' counts and shares take in part of that weight.", "These states are calculated without spin–orbit coupling, which would split In 5p.", "The remaining notes are on the crystal's structure and ground state.", "r²SCAN can choose the wrong magnetic order, or give one to a crystal that really has none."], "caution": "The crystal's structure or ground state is in some doubt; see the notes after the results.", "values": {"filled_shells": {"Ag 4d": {"electrons_per_atom": 9.5, "centre_eV": -2.05, "lower_mark_eV": -4.7, "upper_mark_eV": -0.6}, "In 5s": {"electrons_per_atom": 0.4, "centre_eV": -5.89, "lower_mark_eV": -6.1, "upper_mark_eV": -4.2}, "In 5p": {"electrons_per_atom": 0.5, "centre_eV": -4.32, "lower_mark_eV": -5.2, "upper_mark_eV": -1.9}, "F 2p": {"electrons_per_atom": 5.6, "centre_eV": -3.58, "lower_mark_eV": -5.3, "upper_mark_eV": -1.6}}, "shares_within_0.3_eV_of_the_valence_band_top_percent": {"Ag 4d": 69, "F 2p": 29, "the rest": 2}, "shares_within_0.3_eV_of_the_conduction_band_bottom_percent": {"Ag 4d": 65, "F 2p": 33, "the rest": 2}, "shares_of_the_highest_filled_state_percent": {"Ag 4d": 70, "F 2p": 29, "the rest": 2}, "shares_of_the_lowest_empty_state_percent": {"Ag 4d": 66, "F 2p": 31, "the rest": 2}}, "structure": {"cell": {"a": 5.51, "b": 6.142, "c": 6.743, "alpha": 88.45, "beta": 87.12, "gamma": 63.69}, "sites": [["Ag", "1a", 0, 0, 0], ["Ag", "1a", 0.0008, 0.4886, 0.2507], ["Ag", "1a", 0.4933, 0.9981, 0.4943], ["In", "1a", 0.9852, 0.5216, 0.7461], ["F", "1a", 0.1884, 0.134, 0.7388], ["F", "1a", 0.2015, 0.1057, 0.2588], ["F", "1a", 0.222, 0.5729, 0.9437], ["F", "1a", 0.2361, 0.4817, 0.491], ["F", "1a", 0.7013, 0.551, 0.553], ["F", "1a", 0.7846, 0.9071, 0.7342], ["F", "1a", 0.7941, 0.4547, 0.0036], ["F", "1a", 0.7974, 0.8773, 0.2523]], "relaxed_in": "r²SCAN", "starting_structure": "a calculated one from the Alexandria database"}, "ground_state": {"method": "r²SCAN", "program": "our DFT code", "energy_above_hull_meV_per_atom": 78, "magnetic_order": "antiferromagnetic"}, "notes_on_the_results": {"notes": ["The remaining notes are on the crystal's structure and ground state.", "The crystal's relaxation began in space group C222 with 12 atoms in the primitive cell, and didn't keep that symmetry.", "Without a U, the gap in r²SCAN of a compound with moments on an open d shell can be several times too narrow."]}, "run_times": {"this_property": ["Our DFT code, r²SCAN single point with density of states (24 atoms, 96 k-points, 490-point k-mesh for the density of states, spin-polarised): 4.2 min on 16 vCPUs (AMD EPYC)."]}}